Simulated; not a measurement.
{"formula": "PdAu3Ga3", "space_group": "C2/m", "property": "optical response and colour of a metal", "method": {"name": "r²SCAN", "program": "dft", "known_error": "In our tests on 21 metals, its reflectance near 633 nm missed the measured one by 4 percentage points in the median, but by 19 to 28 in copper, TiN and AuAl₂, and in an earlier test by 38 in VN."}, "notes": ["The spectrum is that of independent particles, without local fields or spin–orbit coupling. The free electrons' damping isn't calculated, but taken as 0.1 eV. The transitions between bands are smeared by 0.1 eV, and their lifetimes, which would smooth peaks and dips, are left out.", "A reflectance is a flat surface's at normal incidence, and the colour is that of its mirror reflection in daylight. They and ε are means over polarisations. The film is free-standing and has that mean ε, and the sunlight is AM1.5G. The sphere is far smaller than the wavelength, and a value for a range is a mean over photon energy.", "r²SCAN puts the filled d bands of Au too high, so any transitions from them begin too low, in a true metal by some tenths of an eV.", "The lowest plasmon is taken as the first energy at which ε₁ rises through zero with an ε₂ under 2, or under 5 if that zero is sharp. The strongest peak of energy loss can lie far higher. Over 8 eV ε₁ often grazes zero, so the plasmon can be many eV wide, and another zero could have counted. Its energy hasn't been tested against measurement."], "values": {"unscreened_plasma_energy_of_free_electrons_eV": 4.2, "least_unscreened_plasma_energy_over_polarisations_eV": 3.94, "polarisation_of_plasmon_and_onset": "in the direction in which the crystal conducts best", "lowest_plasmon_eV": 12.07, "interband_onset_eV": null, "reflectance_percent": {"450 nm": 61, "550 nm": 65, "633 nm": 66, "650 nm": 67}, "permittivity_at_633_nm": {"ε1": -11, "ε2": 24}, "interband_ε2": {"0.5 eV": 72, "0.75 eV": 60, "1 eV": 52, "1.25 eV": 40, "1.5 eV": 36, "2 eV": 23, "3 eV": 10, "5 eV": 5.9}, "plasmonic_quality_−ε1/ε2_at_633_nm": 0.45, "colour_CIELAB": {"L*": 85, "a*": 0, "b*": 3, "C*": 3}, "sunlight_absorbed_by_an_opaque_piece_percent": 34, "daylight_through_a_10_nm_film_percent": 20, "width_of_hyperbolic_range_eV": 0.0, "absorption_of_a_small_sphere_in_water_um2_per_um3": {"400 to 700 nm": 16, "700 to 1350 nm": 3.6}, "mean_interband_ε2_from_800_to_2500_nm": 51}, "structure": {"cell": {"a": 7.897, "b": 12.238, "c": 5.36, "beta": 98.77}, "sites": [["Pd", "4i", 0.1898, 0, 0.3165], ["Au", "4g", 0, 0.1855, 0], ["Au", "4h", 0, 0.1771, 0.5], ["Au", "4i", 0.4531, 0, 0.744], ["Ga", "4i", 0.1419, 0, 0.8086], ["Ga", "8j", 0.169, 0.3278, 0.7736]], "relaxed_in": "r²SCAN", "starting_structure": "a calculated one from the Alexandria database"}, "ground_state": {"method": "r²SCAN", "program": "dft", "energy_above_hull_meV_per_atom": 94, "magnetic_order": "none"}, "notes_on_the_results": {"notes": ["The free electrons' plasma energy is 4.20 eV (4.7 at 4° from a, 4.0 nearly perpendicular to the ab plane and 3.9 along b). The plasmon is given for light polarised in the direction in which the crystal conducts best. With the transitions between bands, the lowest plasmon lies at 12.07 eV, where that polarisation's ε₁ rises through zero and ε₂, with the free electrons' part, is 1.5.", "For light polarised in the direction in which the crystal conducts best, the ε₂ of the transitions between bands is already over 1 at 0.3 eV, the lowest energy that is looked at, so no onset is given. A clear window, in which it stays under 1 just above the plasmon, is looked for only where the plasmon lies under 5 eV.", "The absorption of a small sphere of it in water has no strong, clear peak between 0.5 and 5 eV, but rises to 86 μm² per μm³ by 5 eV. The sphere's plasmon needs ε₁ near −3.5 and a small ε₂.", "From 0.54 eV to 1.40 eV, ε₁ is negative for one polarisation and positive for another. But to count as hyperbolic it has to be larger in size than ε₂ in both, and no such range is 0.05 eV wide. Within that stretch it comes nearest at 0.70 eV, where ε is −27 + 75i perpendicular to the bc plane and 10 + 57i along b."]}, "run_times": {"this_property": ["r²SCAN single point with independent-particle optics (14 atoms, 256 k-points, 64-point k-mesh for the optics, 201 bands, k·p interpolation between the k-points): 63 s on 16 vCPUs (Intel Xeon)."]}}